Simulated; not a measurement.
{"material": "amorphous SiO₂/largely crystalline HfO₂ with an oxide layer of 50% Mg and 50% Nb", "family": "dipole layers between amorphous silica and largely crystalline hafnia", "design": {"dopant": "Nb", "codopant": "Mg", "share": 50}, "added_cations_1e14_per_cm2": {"Mg": 3.63, "Nb": 3.63}, "method": "Learned potentials made this structure. NEP89 quenched the two films, and PET-MAD relaxed them, and then, with every mass set to 25 u, melted the middle of the stack at 5000 K, held it at 3200 K for 4.5 ps, cooled it to 1400 K in 9 ps and then to 100 K, and relaxed it. r²SCAN at 500 eV (PAW, Γ point, dipole correction) then relaxed it for up to 12 steps, towards 0.12 eV/Å. Atoms tagged 0 stayed where the potentials put them, and those tagged 2 moved as one body. The undoped stacks' and crystalline oxides' values were calculated beforehand in the DFT code, with the same PAW files. A threshold shift is the vacuum step of a blank, which is the same stack with a layer of HfO₂, less this stack's.", "check_against_measurements": "This method missed its check: for six elements, differences between mean shifts were 0.32 V off, where 0.25 was allowed and predicting no change gives 0.44. That supports a large change's direction, and not its size. The other quantities are unchecked. No measured shift was compared for Nb.", "limits": "There is no silicon channel, gate metal or fixed charge, and the layer was put at the interface by hand. The potentials have no explicit long-range electrostatics. PET-MAD's energies favour large dipoles more than r²SCAN's do, so it probably exaggerates differences between layers. The slab's free faces can set its gap. The melt's height is fixed by an assumed volume for each oxide, which the added thickness mostly repeats.", "note": "This is one small glass. Its step scatters from glass to glass by 0.6 to 1.2 V, depending on the layer, so only the mean of many is a prediction. A state's shares are as the DFT code divides it among the atoms, and another division would give other shares.", "zero_of_the_shifts": "The blank only adds HfO₂ to HfO₂, which should shift nothing, yet its vacuum step lies 0.26 ± 0.05 V from that of the stack with no layer, for an unknown cause. So the zero of these shifts is unsure by about that much, and those from the blank were mostly more negative than the measured ones. This layer's mean shift is negative from the blank and positive from the stack with no layer, so the calculation doesn't show which way it moves a threshold.", "threshold_shift_of_all_cells_V": {"mean": -0.062, "standard_error": 0.082, "cells": 128, "mean_from_the_stack_with_no_layer": 0.203}, "r2SCAN": {"vacuum_step_hafnia_less_silica_eV": -1.029, "slab_gap_eV": 3.272, "highest_filled_state_shares": {"O": 0.94, "Si": 0.0, "Hf": 0.05, "Nb": 0.0, "Mg": 0.0}, "lowest_empty_state_shares": {"O": 0.35, "Si": 0.0, "Hf": 0.08, "Nb": 0.57, "Mg": 0.0}, "threshold_shift_V": -0.646, "largest_force_left_eV_per_angstrom": 0.08, "dopants": {"Mg": {"effective_coordination_number": 4.67, "oxygen_bond_angstrom": 2.094, "share_of_its_oxygens_on_Si": 0.22, "share_of_its_oxygens_on_Hf": 0.72}, "Nb": {"effective_coordination_number": 4.92, "oxygen_bond_angstrom": 1.935, "share_of_its_oxygens_on_Si": 0.0, "share_of_its_oxygens_on_Hf": 0.89}}, "Si_O_Si_bridges": 45, "oxygens_on_one_Si": 6, "O_O_bonds": 0}, "structure_from_the_learned_potentials": {"cell_angstrom": [10.5, 10.5, 29.0], "elements": "O O O Si O O O Si Si Si O O O O Si O O O O O O O O O O Si Si O O O Si Si O Si O O Si O O O Si Si Si O Si O O Si O O O O O O O O Si O Si O O Si Si O Si O Si Si O Si O O O Hf O O Hf O O Hf O O O Hf O O Hf Hf Hf O O Hf Hf O O O Hf Hf O O O O O O O Hf O Hf Hf Hf O O O O O O O Hf O O Hf O O Hf O Hf O O O Hf Hf O Hf O O O O O O O O Hf Hf O O O O O O Nb Nb Mg O O Mg O O O O Mg Nb O O Nb Mg O", "tags": "1001110110101101100000101001101011100010000010100111001000101100001101112212211111121222211122112122221221111212122211112211211111112121122221211111111111111111111111", "positions_angstrom": [[9.26, 8.746, 11.6], [8.244, 7.063, 5.203], [1.873, 1.411, 7.022], [3.664, 3.683, 13.318], [1.017, 5.565, 11.999], [2.552, 6.424, 10.173], [1.326, 9.439, 7.291], [6.764, 6.184, 10.918], [10.025, 2.779, 9.616], [7.905, 9.722, 8.498], [5.918, 4.997, 11.607], [9.821, 8.393, 6.481], [7.868, 6.49, 12.047], [1.947, 0.654, 11.817], [4.308, 3.884, 6.411], [10.168, 2.048, 12.67], [5.656, 3.009, 10.13], [9.495, 9.501, 8.828], [7.973, 9.884, 5.287], [5.726, 4.216, 5.688], [7.394, 2.097, 5.555], [3.8, 10.243, 7.516], [7.31, 5.997, 15.195], [7.485, 3.846, 7.604], [7.376, 5.804, 9.451], [7.238, 3.66, 5.992], [0.405, 1.994, 6.771], [0.88, 2.719, 10.519], [4.854, 2.835, 12.625], [1.698, 5.361, 7.758], [5.212, 8.435, 11.898], [2.68, 9.256, 8.139], [3.143, 4.014, 10.4], [2.574, 9.704, 11.352], [8.925, 1.88, 10.369], [7.784, 0.582, 7.617], [1.443, 4.853, 6.227], [3.001, 4.612, 5.717], [3.949, 3.92, 14.851], [8.394, 4.509, 5.213], [8.338, 4.94, 8.462], [3.43, 1.327, 7.412], [1.965, 6.646, 8.697], [0.536, 7.417, 8.754], [7.956, 9.602, 11.475], [4.382, 4.26, 8.015], [9.46, 4.278, 9.44], [0.031, 8.687, 7.884], [7.431, 8.528, 7.46], [2.294, 9.563, 9.735], [4.223, 9.635, 11.425], [6.722, 8.946, 12.437], [0.649, 3.451, 6.135], [0.347, 5.81, 5.424], [7.264, 9.783, 9.984], [4.195, 2.248, 6.324], [9.213, 5.822, 5.739], [9.158, 5.789, 7.366], [6.037, 3.404, 11.661], [9.852, 1.128, 5.891], [4.552, 7.765, 13.178], [1.179, 2.063, 11.993], [8.248, 0.815, 6.064], [3.086, 7.684, 8.078], [8.273, 8.459, 6.044], [10.147, 2.132, 8.167], [2.454, 5.261, 11.291], [4.24, 3.362, 9.386], [3.798, 1.894, 8.884], [8.681, 1.896, 11.966], [1.972, 8.612, 12.453], [5.671, 7.395, 10.728], [9.151, 0.995, 21.521], [5.228, 9.831, 22.222], [7.418, 5.01, 18.983], [3.954, 2.689, 23.42], [5.427, 6.152, 21.909], [2.281, 6.342, 17.863], [9.54, 7.843, 20.979], [1.684, 4.41, 19.557], [9.743, 5.743, 16.812], [1.957, 8.792, 16.247], [5.432, 9.555, 20.162], [2.847, 7.714, 23.166], [7.509, 2.993, 12.227], [1.059, 4.365, 21.727], [5.321, 2.619, 21.879], [7.781, 0.952, 23.058], [0.39, 6.361, 21.709], [8.222, 1.91, 18.667], [9.662, 2.748, 15.702], [6.397, 0.451, 19.282], [2.607, 4.368, 23.029], [3.408, 9.669, 23.615], [8.899, 3.634, 21.182], [7.24, 6.87, 20.888], [10.489, 2.563, 21.986], [8.883, 3.763, 19.2], [6.026, 8.1, 22.711], [6.876, 5.939, 23.407], [3.813, 4.272, 21.384], [6.342, 4.337, 21.502], [5.206, 5.126, 17.182], [8.741, 9.473, 23.02], [1.153, 8.31, 22.257], [0.905, 2.365, 16.803], [7.595, 3.548, 16.767], [3.027, 7.973, 14.455], [5.257, 4.339, 19.022], [8.002, 7.574, 22.581], [4.9, 6.133, 19.797], [9.15, 2.622, 23.539], [9.614, 4.787, 14.067], [1.476, 2.698, 23.592], [1.578, 6.123, 23.47], [1.131, 0.706, 22.051], [4.464, 8.156, 17.668], [8.454, 6.886, 19.301], [7.558, 10.419, 17.357], [8.196, 9.751, 19.739], [10.238, 9.802, 21.458], [3.881, 7.742, 21.508], [1.384, 2.512, 20.252], [5.947, 6.956, 16.605], [6.165, 0.009, 23.797], [3.207, 5.139, 16.34], [0.228, 3.522, 18.239], [3.277, 3.97, 18.399], [6.701, 8.477, 15.298], [3.408, 7.45, 19.368], [7.855, 7.463, 13.776], [1.623, 3.865, 15.824], [7.913, 4.265, 22.905], [1.816, 6.395, 14.997], [6.444, 0.89, 21.493], [2.002, 6.306, 20.393], [3.403, 5.153, 12.631], [6.675, 2.704, 23.388], [9.306, 5.998, 22.917], [3.831, 0.892, 21.544], [4.032, 5.98, 23.428], [6.008, 10.217, 15.905], [2.706, 1.088, 23.19], [2.746, 9.41, 19.106], [5.041, 0.312, 17.607], [9.904, 8.166, 18.03], [4.212, 6.76, 15.508], [2.118, 2.992, 13.008], [0.312, 10.348, 19.568], [8.776, 4.781, 15.636], [8.232, 1.785, 16.595], [2.204, 0.756, 19.911], [7.224, 7.534, 17.956], [5.558, 2.42, 19.669], [0.152, 7.564, 12.309], [9.989, 0.706, 16.969], [8.052, 0.48, 12.327], [7.028, 1.274, 15.234], [9.68, 7.654, 14.099], [0.744, 7.136, 16.702], [3.213, 9.799, 17.252], [2.295, 1.001, 17.446], [4.105, 9.72, 15.358], [9.421, 9.905, 18.347], [1.047, 4.865, 13.912], [10.046, 5.506, 19.765]]}, "structure_after_r2SCAN": {"cell_angstrom": [10.5, 10.5, 29.0], "elements": "O O O Si O O O Si Si Si O O O O Si O O O O O O O O O O Si Si O O O Si Si O Si O O Si O O O Si Si Si O Si O O Si O O O O O O O O Si O Si O O Si Si O Si O Si Si O Si O O O Hf O O Hf O O Hf O O O Hf O O Hf Hf Hf O O Hf Hf O O O Hf Hf O O O O O O O Hf O Hf Hf Hf O O O O O O O Hf O O Hf O O Hf O Hf O O O Hf Hf O Hf O O O O O O O O Hf Hf O O O O O O Nb Nb Mg O O Mg O O O O Mg Nb O O Nb Mg O", "tags": "1001110110101101100000101001101011100010000010100111001000101100001101112212211111121222211122112122221221111212122211112211211111112121122221211111111111111111111111", "positions_angstrom": [[9.084, 8.703, 11.823], [8.244, 7.063, 5.203], [1.873, 1.411, 7.022], [3.565, 3.569, 13.236], [0.921, 5.449, 11.828], [2.577, 6.404, 10.158], [1.326, 9.439, 7.291], [6.693, 6.18, 10.839], [9.969, 2.767, 9.601], [7.905, 9.722, 8.498], [5.832, 5.009, 11.543], [9.821, 8.393, 6.481], [7.795, 6.486, 11.964], [1.813, 0.53, 11.812], [4.308, 3.884, 6.411], [10.097, 1.987, 12.612], [5.674, 3.015, 10.078], [9.495, 9.501, 8.828], [7.973, 9.884, 5.287], [5.726, 4.216, 5.688], [7.394, 2.097, 5.555], [3.8, 10.243, 7.516], [7.065, 5.881, 14.887], [7.485, 3.846, 7.604], [7.343, 5.802, 9.4], [7.238, 3.66, 5.992], [0.405, 1.994, 6.771], [0.835, 2.628, 10.464], [4.797, 2.795, 12.528], [1.698, 5.361, 7.758], [5.097, 8.379, 11.786], [2.68, 9.256, 8.139], [3.106, 3.97, 10.342], [2.462, 9.624, 11.296], [8.832, 1.897, 10.336], [7.784, 0.582, 7.617], [1.443, 4.853, 6.227], [3.001, 4.612, 5.717], [3.788, 3.683, 14.781], [8.394, 4.509, 5.213], [8.338, 4.94, 8.462], [3.43, 1.327, 7.412], [1.965, 6.646, 8.697], [0.536, 7.417, 8.754], [7.83, 9.602, 11.501], [4.382, 4.26, 8.015], [9.449, 4.283, 9.448], [0.031, 8.687, 7.884], [7.431, 8.528, 7.46], [2.21, 9.562, 9.691], [4.103, 9.598, 11.374], [6.549, 8.968, 12.379], [0.649, 3.451, 6.135], [0.347, 5.81, 5.424], [7.251, 9.767, 9.974], [4.195, 2.248, 6.324], [9.213, 5.822, 5.739], [9.158, 5.789, 7.366], [5.988, 3.415, 11.618], [9.852, 1.128, 5.891], [4.413, 7.6, 12.97], [1.094, 1.959, 11.92], [8.248, 0.815, 6.064], [3.086, 7.684, 8.078], [8.273, 8.459, 6.044], [10.147, 2.132, 8.167], [2.406, 5.197, 11.222], [4.243, 3.356, 9.364], [3.798, 1.894, 8.884], [8.596, 1.904, 11.933], [1.822, 8.481, 12.306], [5.634, 7.407, 10.594], [8.745, 0.812, 21.136], [4.822, 9.648, 21.836], [7.04, 4.874, 18.666], [3.548, 2.506, 23.034], [5.021, 5.969, 21.524], [1.919, 6.219, 17.506], [9.149, 7.658, 20.598], [1.31, 4.223, 19.207], [9.425, 5.558, 16.511], [1.667, 8.663, 15.861], [5.073, 9.368, 19.773], [2.441, 7.531, 22.78], [7.452, 3.024, 12.222], [0.653, 4.182, 21.341], [4.915, 2.436, 21.494], [7.375, 0.769, 22.672], [-0.016, 6.178, 21.324], [7.942, 1.671, 18.331], [9.339, 2.586, 15.315], [6.047, 0.269, 18.93], [2.201, 4.185, 22.643], [3.002, 9.486, 23.229], [8.488, 3.443, 20.774], [6.844, 6.695, 20.513], [10.083, 2.38, 21.6], [8.507, 3.614, 18.771], [5.62, 7.917, 22.325], [6.47, 5.756, 23.021], [3.407, 4.089, 20.998], [5.936, 4.154, 21.117], [4.925, 4.979, 16.891], [8.335, 9.29, 22.634], [0.747, 8.126, 21.871], [0.584, 2.186, 16.426], [7.433, 3.435, 16.602], [2.811, 7.809, 14.191], [4.921, 4.178, 18.702], [7.596, 7.39, 22.195], [4.506, 5.966, 19.438], [8.744, 2.439, 23.153], [9.405, 4.7, 13.757], [1.07, 2.515, 23.206], [1.172, 5.94, 23.085], [0.725, 0.523, 21.665], [4.109, 8.002, 17.312], [8.084, 6.729, 18.952], [7.221, 10.268, 16.981], [7.84, 9.546, 19.362], [9.832, 9.619, 21.072], [3.475, 7.559, 21.122], [1.0, 2.33, 19.886], [5.644, 6.778, 16.269], [5.759, -0.174, 23.411], [2.877, 4.992, 16.102], [-0.108, 3.318, 17.851], [2.927, 3.835, 18.044], [6.448, 8.374, 15.041], [3.011, 7.269, 18.999], [7.77, 7.466, 13.69], [1.326, 3.703, 15.483], [7.507, 4.082, 22.519], [1.541, 6.244, 14.664], [6.038, 0.707, 21.107], [1.617, 6.119, 20.041], [3.298, 5.056, 12.591], [6.269, 2.521, 23.002], [8.9, 5.815, 22.531], [3.425, 0.709, 21.158], [3.626, 5.797, 23.043], [5.685, 10.125, 15.536], [2.3, 0.905, 22.804], [2.37, 9.222, 18.739], [4.71, 0.152, 17.235], [9.532, 8.005, 17.621], [3.93, 6.546, 15.211], [2.048, 2.882, 12.879], [-0.06, 10.164, 19.195], [8.515, 4.615, 15.302], [7.937, 1.627, 16.287], [1.786, 0.58, 19.476], [6.858, 7.405, 17.636], [5.208, 2.232, 19.283], [0.017, 7.418, 12.318], [9.652, 0.53, 16.57], [7.936, 0.502, 12.296], [6.683, 1.227, 14.935], [9.582, 7.545, 14.24], [0.284, 7.081, 16.106], [2.909, 9.631, 16.921], [1.947, 0.831, 17.164], [3.808, 9.582, 14.993], [9.059, 9.734, 17.965], [0.836, 4.648, 13.687], [9.666, 5.309, 19.382]]}, "run_times": ["melt and quench of 2 cells with the learned potential PET-MAD, 64 runs (166 atoms): 3,460 to 5,289 s each on 4 vCPUs (AMD EPYC).", "r²SCAN relaxation, 128 runs (166 atoms): 103 to 1,461 s each on 16 vCPUs (AMD EPYC, Intel Xeon).", "HSE06 single point, 4 runs (166 atoms): 423 to 511 s each on 16 vCPUs (AMD EPYC)."]}